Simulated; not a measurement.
{"formula": "WPd5Ag2", "space_group": "I4/mmm", "property": "Bader charges", "method": {"name": "r²SCAN, with Bader's analysis of the density", "program": "our DFT code", "known_error": "In our tests on over 100 crystals, our DFT code's and VASP's mean charges of an element differed by 0.01 e in the median, and by about 0.3 e at most, in perchlorates, where our DFT code's match a calculation with all the electrons."}, "notes": ["A Bader charge is not an oxidation state: in a salt it's usually smaller, and in an alloy it also counts how the atoms share the space.", "Our own script averages the atoms' charges, and gives any maximum of the density on a bond between two like atoms of a non-metal or metalloid to those atoms.", "Electrons between the atoms, as in an electride, count as an atom's unless the density has a maximum there.", "The values leave out spin–orbit coupling."], "values": {"mean_charges_e": {"W": 1.17, "Pd": -0.26, "Ag": 0.06}, "mean_basin_volumes_Å3": {"W": 13.8, "Pd": 15.5, "Ag": 16.1}}, "structure": {"cell": {"a": 3.965, "c": 15.748}, "sites": [["W", "2a", 0, 0, 0], ["Pd", "2b", 0, 0, 0.5], ["Pd", "8g", 0, 0.5, 0.1166], ["Ag", "4e", 0, 0, 0.2534]], "relaxed_in": "r²SCAN", "starting_structure": "a calculated one from the Alexandria database"}, "ground_state": {"method": "r²SCAN", "program": "our DFT code", "energy_above_hull_meV_per_atom": 46, "magnetic_order": "none"}, "run_times": {"this_property": ["Our DFT code, r²SCAN single point with Bader charges (8 atoms, 800 k-points): 28 s on 4 vCPUs (AMD EPYC)."]}}